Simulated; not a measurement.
{"formula": "BaSn2", "space_group": "P-3m1", "property": "surface energy and work function", "of": {"face": "(0 1 -1 1)", "termination": "Sn, with Ba at 0.21 Å beneath it as cut"}, "method": {"name": "r²SCAN on a slab", "program": "dft", "known_error": "In our r²SCAN tests, work functions were 0.2 eV too low on average and up to 0.7 (37 faces of 16 crystals), and five elements' mean surface energies within 21% of measurement; compounds' are untested."}, "notes": ["The surface stress is rough: in our test on one face of a metal, it went from 0.8 to 1.9 N/m with the mesh and the thickness.", "The cut breaks 6.1 Ba–Sn (3.52 Å) and 3.1 Sn–Sn (2.95 Å) bonds per nm², for the two new faces together.", "The slab is bare and stoichiometric. A learned potential (PET-OMat) chose its cut and starting positions, from which r²SCAN relaxed it. A reconstruction may have been missed, and no other thickness was tried.", "The values leave out spin–orbit coupling."], "caution": "The crystal's structure or ground state is in some doubt; see the notes after the results.", "values": {"surface_energy_J_per_m2": 0.48, "work_function_eV": 3.68, "tensile_surface_stress_averaged_over_directions_N_per_m": 0.9, "outer_atoms_move_out_from_slab_middle_A": {"Sn": 0.12}}, "structure": {"cell": {"a": 4.705, "c": 5.623}, "sites": [["Ba", "1a", 0, 0, 0], ["Sn", "2d", "1/3", "2/3", 0.3972]], "relaxed_in": "r²SCAN", "starting_structure": "a measured one from the Crystallography Open Database", "slab": {"atoms": 15, "thickness_A": 16.5, "surface_cell": {"a": 4.71, "b": 7.33, "gamma": 108.7}}}, "ground_state": {"method": "r²SCAN", "program": "dft", "energy_above_hull_meV_per_atom": 0, "magnetic_order": "none"}, "notes_on_the_results": {"notes": ["The remaining notes are on the crystal's structure and ground state.", "The ground state's bands, in r²SCAN, touch or overlap only slightly, and that functional can close a real gap."]}, "run_times": {"this_property": ["The learned potential PET-OMat, first guess at the structure, which DFT may not use (3 atoms): 8 s on 4 vCPUs (Intel Xeon).", "The learned potential PET-OMat, screening and relaxations of candidate slabs, 3 runs (at most 128 atoms): from 22 s (1 face) to 1.9 min (12 faces) on 16 vCPUs, summing to 2.7 min.", "r²SCAN relaxation in a fixed cell, 3 runs (cell with vacuum): from 26 s (15 atoms, 64 k-points, 5 steps) to 32 s (18 atoms, 40 k-points, 6 steps) on 16 vCPUs (AMD EPYC), summing to 89 s.", "r²SCAN single point, 4 runs: from 18 s (6 atoms, 1,008 k-points) to 27 s (15 atoms, 144 k-points, cell with vacuum) on 16 vCPUs (AMD EPYC), summing to 92 s.", "r²SCAN single point, 2 runs (3 atoms, 2,880 k-points): 67 to 69 s each on 4 vCPUs (AMD EPYC).", "Together these used 1.7 vCPU-hours.", "These runs were for 3 cuts of its faces together."]}}